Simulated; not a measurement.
{"formula": "Mg3PtAu2Ga3", "space_group": "P-62m", "property": "orbital make-up of the electronic states", "method": {"name": "r²SCAN, with Löwdin's projections of the states", "program": "our DFT code", "known_error": "In our tests on 61 crystals, our DFT code and VASP agreed within 0.05 eV on a centre and 1 point on a share nine times in ten, but another choice of orbitals often changes a share by 10 to 60% of itself, and typically moves a centre by 0.1 eV, or by 0.3 for an early metal's d and 0.7 for a metal's p."}, "notes": ["Our DFT code projects the states on free atoms' orbitals, made orthogonal by Löwdin's method, and our own script averages over energy, so counts and shares are approximate.", "A shell's centre is the mean energy of the middle 80% of its filled states, over all its element's atoms, and its marks are the means around their 10% and 90% points. Its count includes its share of the bonds, so a formally empty shell has one too.", "Energies are from the Fermi level, and states are counted down to −12 eV, or −17 for Ga 4s and Ga 4p. A shell may have gaps between its marks, so its centre is a mean and needn't be a level. Weight in a distant band can pull a mark far out, and the centre too.", "Densities of states are of both spins, and are converged to about 5%, except beside narrow peaks and in dips. Those at the Fermi level are averaged over about 0.1 eV, so beside a steep edge they take in its tail.", "The rest of the states lies in shells that aren't named, such as most elements' outer s, or in no orbital, as between the atoms. Most metals' empty p shells aren't projected on, so their neighbours' counts and shares take in part of that weight.", "These states are calculated without spin–orbit coupling, which would split Au 5d and Pt 5d."], "values": {"filled_shells": {"Pt 5d": {"electrons_per_atom": 9.0, "centre_eV": -3.97, "lower_mark_eV": -5.7, "upper_mark_eV": -2.2}, "Au 5d": {"electrons_per_atom": 9.7, "centre_eV": -5.35, "lower_mark_eV": -6.2, "upper_mark_eV": -4.3}, "Ga 4s": {"electrons_per_atom": 1.4, "centre_eV": -6.45, "lower_mark_eV": -9.3, "upper_mark_eV": -1.4}, "Ga 4p": {"electrons_per_atom": 2.7, "centre_eV": -3.49, "lower_mark_eV": -7.3, "upper_mark_eV": -0.5}}, "states_at_the_fermi_level_per_eV_per_atom": 0.36, "mean_states_per_eV_per_atom_in_ranges_from_the_fermi_level": {"−1.5 to 0 eV": 0.32, "−0.3 to 0 eV": 0.37, "0 to 0.3 eV": 0.28, "0 to 1.5 eV": 0.29}, "shares_at_the_fermi_level_percent": {"Ga 4p": 52, "Ga 4s": 9, "Pt 5d": 8, "Au 5d": 4, "the rest": 27}, "states_at_the_fermi_level_per_eV_per_atom_of_its_element": {"Pt 5d": 0.26, "Au 5d": 0.074, "Ga 4s": 0.096, "Ga 4p": 0.57}}, "structure": {"cell": {"a": 7.205, "c": 3.484}, "sites": [["Mg", "3f", 0.3872, 0, 0], ["Pt", "1a", 0, 0, 0], ["Au", "2d", "1/3", "2/3", 0.5], ["Ga", "3g", 0.7339, 0, 0.5]], "relaxed_in": "r²SCAN", "starting_structure": "a calculated one from the Open Quantum Materials Database"}, "ground_state": {"method": "r²SCAN", "program": "our DFT code", "energy_above_hull_meV_per_atom": 0, "magnetic_order": "none"}, "notes_on_the_results": {"notes": ["Within 1.5 eV of the Fermi level the density of states, per eV and atom and averaged over about 0.1 eV, is highest (0.39) at −0.10 eV. Within 1.5 eV of the Fermi level it is lowest (0.20) at the upper end of that range."]}, "run_times": {"this_property": ["Our DFT code, r²SCAN single point with density of states (9 atoms, 360 k-points, 2,299-point k-mesh for the density of states): 21 s on 16 vCPUs (AMD EPYC)."]}}